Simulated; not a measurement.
{"formula": "C18H16CuNa2O16", "space_group": "P-1", "property": "magnetic ground state among collinear orders", "method": {"name": "r²SCAN+rVV10", "program": "dft", "known_error": "On insulators without a U in our tests, it told rightly whether a magnet has a net moment or is an antiferromagnet in 124 of 135, missed measured ordered moments by 0.4 μB on average, and gave an order to 9 of 22 that really have none. Its competing phases and elements may have used one too. Put on one zero, their energies agreed within 0.13 meV per atom in nine of ten, but about one magnetic run in fifty ended in another state."}, "notes": ["The moments are spins alone, and a site's is that within a sphere whose radius is about 0.4 of its atom's shortest bond.", "A label such as O3 counts that element's sites, in the structure's order.", "r²SCAN binds monovalent Cu in oxides too weakly against divalent Cu and the metal, by about 0.1 eV for each Cu atom in our test against measurement. So it makes Cu₂O unstable against CuO and Cu, though the real one is stable.", "Without a U, the gap in r²SCAN+rVV10 of a compound with moments on an open d shell can be several times too narrow."], "caution": "Some of these results are doubtful; see the notes after them.", "values": {"magnetic_order": "ferromagnetic", "kind_of_order_is_decided_in_this_method": false, "net_moment_μB_per_formula_unit": 1.0, "magnetisation_T": 0.024, "site_moments_μB": {"Cu": 0.66, "O3": 0.06, "O4": 0.06}, "list_of_orders": [{"order": "spins opposed in none of the Cu–Cu pairs at 6.74 Å, none at 6.78 Å and all at 11.87 Å", "energy_meV_per_magnetic_atom": 0.0}, {"order": "parallel spins", "energy_meV_per_magnetic_atom": 0}, {"order": "spins opposed in none of the Cu–Cu pairs at 6.74 Å, all at 6.78 Å and all at 11.87 Å", "energy_meV_per_magnetic_atom": 0.0}, {"order": "spins opposed in none of the Cu–Cu pairs at 6.74 Å, all at 6.78 Å and none at 11.87 Å", "energy_meV_per_magnetic_atom": 0.0}, {"order": "spins opposed in all of the Cu–Cu pairs at 6.74 Å, none at 6.78 Å and none at 11.87 Å", "energy_meV_per_magnetic_atom": 0.1}]}, "structure": {"cell": {"a": 6.736, "b": 6.783, "c": 11.875, "alpha": 105.26, "beta": 93.48, "gamma": 108.53}, "sites": [["Na", "2i", 0.3847, 0.3503, 0.8762], ["Cu", "1a", 0, 0, 0], ["H", "2i", 0.0145, 0.394, 0.7714], ["H", "2i", -0.0029, 0.7019, 0.5841], ["H", "2i", 0.0605, 0.8408, 0.2112], ["H", "2i", 0.1693, 0.4705, 0.0934], ["H", "2i", 0.129, 0.2137, 0.6352], ["H", "2i", 0.1905, 0.6834, 0.413], ["H", "2i", 0.2176, 0.6585, 0.0358], ["H", "2i", 0.2326, 0.1533, 0.3555], ["C", "2i", 0.1462, 0.8011, 0.81], ["C", "2i", 0.1655, 0.732, 0.5976], ["C", "2i", 0.2726, 0.7219, 0.5015], ["C", "2i", 0.2733, 0.7835, 0.711], ["C", "2i", 0.3923, 0.1437, 0.1528], ["C", "2i", 0.4003, 0.2493, 0.5869], ["C", "2i", 0.4012, 0.1838, 0.3683], ["C", "2i", 0.4897, 0.7626, 0.5181], ["C", "2i", 0.4925, 0.8267, 0.7286], ["O", "2i", -0.0076, 0.639, 0.8106], ["O", "2i", 0.046, 0.2579, 0.7575], ["O", "2i", 0.1951, 0.9882, 0.8848], ["O", "2i", 0.2034, -0.0029, 0.1232], ["O", "2i", 0.195, 0.2089, 0.5609], ["O", "2i", 0.253, 0.5325, 0.0388], ["O", "2i", 0.4776, 0.2624, 0.0942], ["O", "2i", 0.492, 0.2909, 0.6869]], "relaxed_in": "r²SCAN+rVV10", "starting_structure": "a measured one from the Crystallography Open Database"}, "ground_state": {"method": "r²SCAN+rVV10", "program": "dft", "energy_above_hull_meV_per_atom": 125}, "notes_on_the_results": {"notes": ["By their coarse meshes of k-points, the list's energies can be several meV off.", "The lowest orders that were compared lie within 1 meV per magnetic atom of each other, so in this method the crystal would order only below about 10 K, if at all, unless other pairs of spins couple more strongly.", "Its volume ends 5% smaller than in the measured structure from which it began.", "The magnetic order is undecided, since the lowest states are too close to rank with confidence. One of them has opposed spins and no net moment, and the values are for another.", "This is the lowest state found from nine collinear starts. The list's distances and energies, per Cu, are from rougher runs with fewer k-points, on the structure relaxed from parallel spins. With the full k-points, and relaxed only where that promised a gain, the best other state lies within 0.1 meV per Cu of it. The list leaves out further states, from +0.1 up."]}}